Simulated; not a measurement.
{"formula": "BaCu2SnTe4", "space_group": "I222", "property": "electronic permittivity and Born charges", "method": {"name": "HSE06 perturbation theory, with the ions held, on the structure from r²SCAN+rVV10", "program": "dft", "known_error": "In our tests of HSE06 on 19 crystals without moments, the electronic permittivity was typically 2% from the measured one, and at worst 35% too low."}, "notes": ["HSE06, or a U, can also open a gap in a crystal that is really a metal, and an insulator's response then doesn't apply to it.", "The indices and the reflectance, at normal incidence, hold well below the gap and above the vibrations, and the polarisability is by Clausius and Mossotti's relation. A single permittivity is a mean over directions, and the single index and the reflectance follow from the mean electronic permittivity. The principal indices are listed lowest first, and the birefringence is their spread.", "Tensors have x along a and y in the plane of a and b, and a Born tensor is that of the atom at its site's listed position, with a row for each direction of the field.", "The structure's stability wasn't tested in HSE06.", "The remaining notes are on the crystal's structure and ground state.", "The ground state's two gaps alone don't show whether spin–orbit coupling has inverted the bands.", "r²SCAN+rVV10 puts Cu's and Ag's filled d levels too high, so such a compound's gap is typically 0.6 to 1.1 eV too narrow, and can close."], "caution": "Some of these results are doubtful; see the notes after them.", "structure": {"cell": {"a": 7.149, "b": 8.309, "c": 8.741}, "sites": [["Ba", "2a", 0, 0, 0], ["Cu", "4j", 0, 0.5, 0.1454], ["Sn", "2c", 0, 0, 0.5], ["Te", "8k", 0.2335, 0.1864, 0.3191]], "relaxed_in": "r²SCAN+rVV10", "starting_structure": "a calculated one from the Alexandria database"}, "values": {"electronic_permittivity": 8.22, "refractive_index": 2.87, "principal_refractive_indices": [2.739, 2.743, 3.107], "birefringence": 0.368, "reflectance_below_the_gap": 0.233, "electronic_polarisability_Å3_per_formula_unit": 43.8, "electronic_permittivity_tensor": [[9.65, 0, 0], [0, 7.5, 0], [0, 0, 7.52]], "born_charges_e": [{"site": "Ba", "mean": 2.76, "tensor": [[2.21, 0, 0], [0, 3.02, 0], [0, 0, 3.06]]}, {"site": "Cu", "mean": 0.86, "tensor": [[0.95, -0.04, 0], [-0.17, 0.95, 0], [0, 0, 0.69]]}, {"site": "Sn", "mean": 2.73, "tensor": [[3.17, 0, 0], [0, 2.33, 0], [0, 0, 2.69]]}, {"site": "Te", "mean": -1.8, "tensor": [[-1.82, -0.48, -0.18], [-0.14, -1.81, 0.02], [-0.5, 0.06, -1.78]]}]}, "ground_state": {"method": "r²SCAN+rVV10", "program": "dft", "energy_above_hull_meV_per_atom": 92, "magnetic_order": "none"}, "notes_on_the_results": {"notes": ["Those differ slightly, which adds to the error of any difference between the runs, and can by itself fail a check.", "The field's first k-mesh was too coarse, so HSE06's response is from a finer one.", "The crystal has no gap in r²SCAN+rVV10, and a separate run found one of 0.54 eV in HSE06. Band gap in HSE06, with spin–orbit coupling: 0.58 eV, against 0.54 eV without it.", "Where the gap without exact exchange is narrow or closed, as it is here, HSE06's electronic permittivity can be far off.", "Spin–orbit coupling may invert the bands, and these values, which leave it out, could then be far off."]}, "run_times": {"this_property": ["HSE06 single point (8 atoms, 3×3×3 k-mesh): 19 s on 16 vCPUs (Intel Xeon).", "HSE06 DFPT permittivity and Born charges with their ground state (8 atoms, 3×3×3 k-mesh): 16 min on 16 vCPUs (Intel Xeon).", "HSE06 DFPT permittivity and Born charges with their ground state (8 atoms, 5×5×5 k-mesh, further k-points of its own for the field's response): 6.3 min on 32 vCPUs (Intel Xeon).", "Together these used 7.6 vCPU-hours."]}}